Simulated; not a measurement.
{"formula": "MgZrRh4Zn2", "space_group": "P4/mmm", "property": "plasma frequency and Fermi velocity", "method": {"name": "r²SCAN", "program": "The DFT code and BoltzTraP2 26.3.1", "known_error": "In our tests on 28 metals, its plasma frequencies missed the measured ones by 13% in the median and were mostly too high, most of all in the magnets Fe and FeSn, at 1.7 and 2.6 times the measured."}, "notes": ["BoltzTraP2 interpolated the bands from 168 irreducible k-points. The sums over the Fermi surface are at 300 K, without spin–orbit coupling. The plasma frequency is Drude's, unscreened. All electrons are taken to have one mean free path λ, which isn't calculated. Correlations that make electrons heavier are left out."], "structure": {"cell": {"a": 4.354, "c": 6.166}, "sites": [["Mg", "1a", 0, 0, 0], ["Zr", "1d", 0.5, 0.5, 0.5], ["Rh", "4i", 0, 0.5, 0.2443], ["Zn", "1b", 0, 0, 0.5], ["Zn", "1c", 0.5, 0.5, 0]], "relaxed_in": "r²SCAN", "starting_structure": "a calculated one from the Open Quantum Materials Database"}, "values": {"plasma_frequency_eV": 4.71, "rms_fermi_velocity_1e5_m_per_s": 5.98, "resistivity_times_mean_free_path_1e-16_ohm_m2": 13.5, "lowest_plasma_frequency_eV": 4.67, "highest_plasma_frequency_eV": 4.74, "resistivity_times_mean_free_path_along_best_axis_1e-16_ohm_m2": 13.3, "resistivity_times_mean_free_path_along_worst_axis_1e-16_ohm_m2": 13.9}, "ground_state": {"method": "r²SCAN", "program": "dft", "energy_above_hull_meV_per_atom": 0, "magnetic_order": "none"}, "notes_on_the_results": {"notes": ["The plasma frequency is 4.74 eV in the ab plane and 4.67 along c, with a root mean square of 4.71. On their own k-mesh, these sums have 0.35 states per eV and atom at the Fermi level.", "The resistivity times λ is 13.3 × 10⁻¹⁶ Ω m² in the ab plane and 13.9 along c, with a harmonic mean of 13.5."]}, "run_times": {"this_property": ["r²SCAN single point with band energies, 2 runs (8 atoms, 392 k-points): 11 s (bands at 75 k-points) and 14 s (bands at 168 k-points) on 4 vCPUs (AMD EPYC).", "r²SCAN single point with band energies (8 atoms, 392 k-points, bands at 320 k-points): 10 s on 16 vCPUs (AMD EPYC).", "BoltzTraP2, band interpolation and Boltzmann transport, 2 runs (8 atoms, 5 bands): 8 s (75 irreducible k-points) and 8 s (168 irreducible k-points) on 4 vCPUs (AMD EPYC).", "Together these used 5.4 vCPU-minutes."]}}